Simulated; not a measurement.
{"formula": "FeTe", "space_group": "Cmme", "property": "the elastic constants, and the bulk, shear and Young's moduli, in a hybrid", "method": {"name": "small strains in a hybrid, starting from the crystal as relaxed in r²SCANh", "program": "dft", "run_in": "r²SCANh", "as_run": ["The DFT code strained the relaxed crystal in r²SCANh. Its stresses aren't corrected for its coarse k-mesh, since we make no such correction for a magnetic insulator."], "by_quantity": ["bulk modulus: r²SCANh, Hill's mean"], "in_general": "The crystal is strained slightly along each independent direction, in the hybrid that relaxed it and its own magnetic order. Each cell's atoms are relaxed on a coarse k-mesh, and r²SCAN's change of stress on a fine one corrects for that, except in a magnetic or correlated insulator, or where a strain nearly closes r²SCAN's gap. The moduli are Hill's means at 0 K. The DFT code relaxes the crystal and each strained cell's atoms, and gives the stresses. Our own scripts combine them and fit the constants.", "caveats": ["Real crystals have extra Fe between the layers, as in Fe₁.₀₅Te. It is left out here."]}, "notes": ["The DFT code strained the relaxed crystal in r²SCANh. Its stresses aren't corrected for its coarse k-mesh, since we make no such correction for a magnetic insulator."], "caution": "Some of these results are doubtful; see the notes after them.", "structure": {"cell": {"a": 5.553, "b": 6.077, "c": 6.51}, "sites": [["Fe", "4a", 0.25, 0, 0], ["Te", "4g", 0, 0.25, 0.2547]], "relaxed_in": "r²SCANh", "starting_structure": "a calculated one from the Materials Project"}, "values": {"bulk_modulus_in_GPa": 16, "shear_modulus_in_GPa": 12, "Young's_modulus_in_GPa": 29}, "notes_on_the_results": {"notes": ["Elastic constants in GPa (atoms relaxed under strains of about 1%, x along a and y in the plane of a and b): C₁₁ = 64.0, C₁₂ = 13.1, C₁₃ = 6.1, C₂₂ = 52.6, C₂₃ = 5.2, C₃₃ = 14.8, C₄₄ = 5.5, C₅₅ = 8.4, C₆₆ = 22.5.", "A polycrystal, by Hill's mean: bulk modulus 16.3 GPa, shear modulus 12.1 GPa, Young's modulus 29.1 GPa, Poisson's ratio 0.20. The crystal is so anisotropic that the mean is only a rough guide, since Reuss's and Voigt's bounds put the bulk modulus between 12.6 and 20.0 GPa and the shear modulus between 9.8 and 14.4 GPa."], "on_the_method": {"caveats": ["Its layers, chains or molecules are all but unbound in this functional, so its volume probably depends on where the relaxation stopped."]}}, "run_times": {"this_calculation": ["r²SCANh relaxation in a fixed cell for the elastic constants, 7 runs (8 atoms, 48 k-points, spin-polarised): from 19 s (1 step) to 40 s (4 steps) on 16 vCPUs (AMD EPYC), summing to 3.7 min."]}}